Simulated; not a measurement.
{"formula": "SbCl2F5", "space_group": "P-1", "property": "band gap", "method": {"name": "HSE06, without phonons or spin–orbit coupling, but for the values that name the coupling", "program": "dft", "known_error": "In our tests on 31 oxides and halides of Zn, Cd, Ga, In, Ge, Sn or Sb, HSE06's gap was nearly always narrower than the measured one, by 0.55 eV on average."}, "notes": ["HSE06's band edges were sought on its k-mesh, at points where the ground state's bands lie at or near their edges, and where its own levels pointed to a narrower gap. So a place that symmetry doesn't fix is usually taken from those bands, and is only rough.", "The change that spin–orbit coupling makes to the gap is from HSE06 made self-consistent with it.", "Coordinates of k are in the reciprocal axes of the conventional cell."], "values": {"band_gap_eV": 2.96, "gap_type": "indirect", "valence_top_at": "near k = (0.2, −0.33, 0.54)", "conduction_bottom_at": "Γ", "least_direct_gap_eV": 3.03, "least_direct_gap_at": "Γ", "band_gap_with_spin_orbit_eV": 2.95, "least_direct_gap_with_spin_orbit_eV": 3.0}, "structure": {"cell": {"a": 4.041, "b": 6.315, "c": 6.211, "alpha": 99.54, "beta": 89.97, "gamma": 85.64}, "sites": [["Sb", "1a", 0, 0, 0], ["Cl", "2i", 0.3997, 0.5339, 0.3619], ["F", "1d", 0.5, 0, 0], ["F", "2i", 0.0347, 0.7114, 0.0296], ["F", "2i", 0.0099, 0.9233, 0.6992]], "relaxed_in": "r²SCAN+rVV10", "starting_structure": "a calculated one from the Alexandria database"}, "ground_state": {"method": "r²SCAN+rVV10", "program": "dft", "energy_above_hull_meV_per_atom": 40, "band_gap_eV": 2.02, "band_gap_with_spin_orbit_eV": 2.01, "magnetic_order": "none"}, "run_times": {"this_property": ["HSE06 single point with band energies, 2 runs (8 atoms, bands at 1 k-point): 4 s (24 k-points) and 20 s (64 k-points) on 16 vCPUs.", "HSE06+SOC single point with band energies (8 atoms, 24 k-points, bands at 1 k-point): 15 s on 16 vCPUs (AMD EPYC).", "Together these used 10 vCPU-minutes."]}}